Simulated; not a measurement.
{"material": "amorphous Ta₀.₈Hf₀.₂O₂.₄ on GaN", "family": "amorphous insulators on GaN and silicon carbide", "design": {"channel": "GaN", "host": "Ta", "guest": "Hf", "share": 0.2, "nitrogen": 0}, "what": "one periodic stack of amorphous Ta₀.₈Hf₀.₂O₂.₄ and GaN(0001), with two interfaces", "formula": "Ga120Hf6Ta24H18N120O81", "method": "Quenched from the melt with the learned potential PET-MAD, and partly relaxed in r²SCAN with the channel's inner planes held. The barriers use this stack's line-up, HSE06 edges for the channel, and dielectric-dependent PBE0 edges for the vibrating glass. The channel is two mirrored halves, whose backs are capped with hydrogen and face each other across a gap.", "check_against_measurements": {"summary": "Barriers for holes were compared with 18 photoemission values from three groups, mostly of simple oxides on GaN. A change of insulator within one group's values was 0.63 eV off, against 1.03 eV for predicting no change, but among the metal oxides alone it was hardly better than predicting no change. Barriers for electrons failed the same check (1.6 eV off, no better than no change), and oxynitrides, the interface's own dipole and the other properties are unchecked.", "properties": {"barrier for holes": {"bar": "missed, with an error in a change of 0.63 eV, where 0.5 was allowed and predicting no change gives 1.03", "least_change_taken_as_resolved": "0.65 eV"}}, "failed": {"barrier for electrons": "an error in a change of 1.63 eV, against a bar of 0.50 and 1.60 for predicting no change"}}, "known_limit": "Against 12 measured cases on GaN and SiC, ten of this method's conduction edges were within about 0.8 eV, as often high as low. MgO's was about 3 eV too low, and that of an oxide of Al and Ti 1.5 eV too high. So a change in the barrier for electrons between insulators was no better than predicting none.", "caveats": ["By our own rule, a cell is partly crystallised if its cations' strongest Bragg peak is over half a perfect crystal's. Glassy ones have 0.15 to 0.4 of it, and some lie between.", "The hybrid's gaps of these glasses can miss those of real films by about 2 eV either way. Silica's is 9.9 eV against a measured 8.9 (Afanas'ev and Stesmans, 2000), and MgO's barriers on GaN are 2.3 eV for holes and 0.1 for electrons, against a measured 1.2 and 2.8 (Supardan and colleagues, 2019)."], "against_photoemission": "This very pair wasn't compared. In the check's Ta₂O₅ on GaN, the insulator's conduction edge over the channel's valence edge is 0.78 eV above one group's measured value, and the barrier for holes is 0.44 eV above one group's measured value. This design may miss by another amount.", "quench_ps": 13.8, "partly_crystallised": false, "strongest_bragg_peak_of_the_cations": 0.261, "barriers_ev": {"electrons": 1.234, "holes": 1.368}, "r2scan_gap_at_one_k_point_ev": 2.427, "largest_force_left_ev_angstrom": 0.064, "structure_from_learned_potential": {"lattice_angstrom": [[9.567, 5.524, 0.0], [-9.567, 5.524, 0.0], [0.0, 0.0, 45.925]], "sites_fractional": [["Ga", 0.9959, 0.5023, 0.6107], ["Ga", 0.1699, 0.8372, 0.6114], ["Ga", 0.0025, 0.0013, 0.6105], ["Ga", 0.1621, 0.3335, 0.6078], ["Ga", 0.3323, 0.6717, 0.6116], ["Ga", 0.3335, 0.1701, 0.6108], ["Ga", 0.4953, 0.4998, 0.6109], ["Ga", 0.6708, 0.8429, 0.6122], ["Ga", 0.5016, 0.004, 0.6123], ["Ga", 0.6675, 0.3413, 0.6113], ["Ga", 0.8334, 0.6716, 0.6096], ["Ga", 0.8347, 0.1731, 0.6104], ["N", 0.1652, 0.6687, 0.5975], ["N", 0.3365, 0.0049, 0.5973], ["N", 0.1672, 0.1686, 0.5959], ["N", 0.3317, 0.5042, 0.5976], ["N", 0.5009, 0.8372, 0.5976], ["N", 0.4989, 0.3365, 0.597], ["N", 0.6609, 0.6703, 0.5977], ["N", 0.8386, 0.0065, 0.597], ["N", 0.6649, 0.1714, 0.5975], ["N", 0.8316, 0.5047, 0.5958], ["N", 0.0031, 0.8352, 0.5965], ["N", 0.9987, 0.3375, 0.596], ["Ga", 0.1663, 0.6669, 0.5548], ["Ga", 0.3342, 0.0006, 0.5548], ["Ga", 0.1667, 0.1662, 0.554], ["Ga", 0.3339, 0.5014, 0.5545], ["Ga", 0.5005, 0.8341, 0.555], ["Ga", 0.5001, 0.3336, 0.5545], ["Ga", 0.6655, 0.6674, 0.5548], ["Ga", 0.8342, 0.0007, 0.5546], ["Ga", 0.6658, 0.1671, 0.5549], ["Ga", 0.833, 0.5004, 0.5541], ["Ga", 0.0008, 0.8335, 0.5543], ["Ga", 0.9992, 0.3337, 0.5539], ["N", 0.0, 0.5, 0.5405], ["N", 0.1667, 0.8333, 0.5405], ["N", 0.0, 0.0, 0.5405], ["N", 0.1667, 0.3333, 0.5405], ["N", 0.3333, 0.6667, 0.5405], ["N", 0.3333, 0.1667, 0.5405], ["N", 0.5, 0.5, 0.5405], ["N", 0.6667, 0.8333, 0.5405], ["N", 0.5, 0.0, 0.5405], ["N", 0.6667, 0.3333, 0.5405], ["N", 0.8333, 0.6667, 0.5405], ["N", 0.8333, 0.1667, 0.5405], ["Ga", 0.0, 0.5, 0.4978], ["Ga", 0.1667, 0.8333, 0.4978], ["Ga", 0.0, 0.0, 0.4978], ["Ga", 0.1667, 0.3333, 0.4978], ["Ga", 0.3333, 0.6667, 0.4978], ["Ga", 0.3333, 0.1667, 0.4978], ["Ga", 0.5, 0.5, 0.4978], ["Ga", 0.6667, 0.8333, 0.4978], ["Ga", 0.5, 0.0, 0.4978], ["Ga", 0.6667, 0.3333, 0.4978], ["Ga", 0.8333, 0.6667, 0.4978], ["Ga", 0.8333, 0.1667, 0.4978], ["N", 0.1667, 0.6667, 0.4839], ["N", 0.3333, 1.0, 0.4839], ["N", 0.1667, 0.1667, 0.4839], ["N", 0.3333, 0.5, 0.4839], ["N", 0.5, 0.8333, 0.4839], ["N", 0.5, 0.3333, 0.4839], ["N", 0.6667, 0.6667, 0.4839], ["N", 0.8333, 1.0, 0.4839], ["N", 0.6667, 0.1667, 0.4839], ["N", 0.8333, 0.5, 0.4839], ["N", 0.0, 0.8333, 0.4839], ["N", 1.0, 0.3333, 0.4839], ["Ga", 0.1667, 0.6667, 0.4413], ["Ga", 0.3333, 1.0, 0.4413], ["Ga", 0.1667, 0.1667, 0.4413], ["Ga", 0.3333, 0.5, 0.4413], ["Ga", 0.5, 0.8333, 0.4413], ["Ga", 0.5, 0.3333, 0.4413], ["Ga", 0.6667, 0.6667, 0.4413], ["Ga", 0.8333, 1.0, 0.4413], ["Ga", 0.6667, 0.1667, 0.4413], ["Ga", 0.8333, 0.5, 0.4413], ["Ga", 0.0, 0.8333, 0.4413], ["Ga", 1.0, 0.3333, 0.4413], ["N", 0.0, 0.5, 0.4273], ["N", 0.1667, 0.8333, 0.4273], ["N", 0.0, 0.0, 0.4273], ["N", 0.1667, 0.3333, 0.4273], ["N", 0.3333, 0.6667, 0.4273], ["N", 0.3333, 0.1667, 0.4273], ["N", 0.5, 0.5, 0.4273], ["N", 0.6667, 0.8333, 0.4273], ["N", 0.5, 0.0, 0.4273], ["N", 0.6667, 0.3333, 0.4273], ["N", 0.8333, 0.6667, 0.4273], ["N", 0.8333, 0.1667, 0.4273], ["Ga", 0.0, 0.5, 0.3847], ["Ga", 0.1667, 0.8333, 0.3847], ["Ga", 0.0, 0.0, 0.3847], ["Ga", 0.1667, 0.3333, 0.3847], ["Ga", 0.3333, 0.6667, 0.3847], ["Ga", 0.3333, 0.1667, 0.3847], ["Ga", 0.5, 0.5, 0.3847], ["Ga", 0.6667, 0.8333, 0.3847], ["Ga", 0.5, 0.0, 0.3847], ["Ga", 0.6667, 0.3333, 0.3847], ["Ga", 0.8333, 0.6667, 0.3847], ["Ga", 0.8333, 0.1667, 0.3847], ["N", 0.1667, 0.6667, 0.3708], ["N", 0.3333, 1.0, 0.3708], ["N", 0.1667, 0.1667, 0.3708], ["N", 0.3333, 0.5, 0.3708], ["N", 0.5, 0.8333, 0.3708], ["N", 0.5, 0.3333, 0.3708], ["N", 0.6667, 0.6667, 0.3708], ["N", 0.8333, 1.0, 0.3708], ["N", 0.6667, 0.1667, 0.3708], ["N", 0.8333, 0.5, 0.3708], ["N", 0.0, 0.8333, 0.3708], ["N", 1.0, 0.3333, 0.3708], ["H", 0.3333, 1.0, 0.3486], ["H", 0.1667, 0.1667, 0.3486], ["H", 0.3333, 0.5, 0.3486], ["H", 0.5, 0.8333, 0.3486], ["H", 0.6667, 0.6667, 0.3486], ["H", 0.6667, 0.1667, 0.3486], ["H", 0.8333, 0.5, 0.3486], ["H", 0.0, 0.8333, 0.3486], ["H", 1.0, 0.3333, 0.3486], ["Ga", 0.9952, 0.4977, 0.0006], ["Ga", 0.16, 0.8299, 0.0017], ["Ga", 0.9936, 0.9987, 0.0], ["Ga", 0.165, 0.33, 0.0008], ["Ga", 0.3255, 0.661, 0.0007], ["Ga", 0.3286, 0.1617, 0.0008], ["Ga", 0.4977, 0.4925, 0.0022], ["Ga", 0.6527, 0.8221, 0.0005], ["Ga", 0.4929, 0.9917, 0.0005], ["Ga", 0.6668, 0.3334, 0.9984], ["Ga", 0.8272, 0.6617, 0.9983], ["Ga", 0.8318, 0.1649, 0.9993], ["N", 0.1609, 0.6643, 0.0145], ["N", 0.3291, 0.9962, 0.0143], ["N", 0.1619, 0.1624, 0.0149], ["N", 0.3313, 0.4969, 0.0143], ["N", 0.4917, 0.8265, 0.0154], ["N", 0.4979, 0.3246, 0.0145], ["N", 0.6635, 0.662, 0.0143], ["N", 0.8233, 0.9929, 0.0128], ["N", 0.6629, 0.1628, 0.012], ["N", 0.8303, 0.4988, 0.0142], ["N", 0.9909, 0.8301, 0.0137], ["N", 0.9981, 0.3321, 0.014], ["Ga", 0.1661, 0.6664, 0.0568], ["Ga", 0.3331, 0.9997, 0.0567], ["Ga", 0.1662, 0.1661, 0.0568], ["Ga", 0.3332, 0.4998, 0.0567], ["Ga", 0.4991, 0.8324, 0.057], ["Ga", 0.5003, 0.3318, 0.0566], ["Ga", 0.6672, 0.6665, 0.0565], ["Ga", 0.832, 0.9991, 0.056], ["Ga", 0.6664, 0.1666, 0.0556], ["Ga", 0.8329, 0.5003, 0.0563], ["Ga", 0.998, 0.8326, 0.0562], ["Ga", 0.9999, 0.3334, 0.0564], ["N", 0.0, 0.5, 0.0705], ["N", 0.1667, 0.8333, 0.0705], ["N", 0.0, 0.0, 0.0705], ["N", 0.1667, 0.3333, 0.0705], ["N", 0.3333, 0.6667, 0.0705], ["N", 0.3333, 0.1667, 0.0705], ["N", 0.5, 0.5, 0.0705], ["N", 0.6667, 0.8333, 0.0705], ["N", 0.5, 0.0, 0.0705], ["N", 0.6667, 0.3333, 0.0705], ["N", 0.8333, 0.6667, 0.0705], ["N", 0.8333, 0.1667, 0.0705], ["Ga", 0.0, 0.5, 0.1131], ["Ga", 0.1667, 0.8333, 0.1131], ["Ga", 0.0, 0.0, 0.1131], ["Ga", 0.1667, 0.3333, 0.1131], ["Ga", 0.3333, 0.6667, 0.1131], ["Ga", 0.3333, 0.1667, 0.1131], ["Ga", 0.5, 0.5, 0.1131], ["Ga", 0.6667, 0.8333, 0.1131], ["Ga", 0.5, 0.0, 0.1131], ["Ga", 0.6667, 0.3333, 0.1131], ["Ga", 0.8333, 0.6667, 0.1131], ["Ga", 0.8333, 0.1667, 0.1131], ["N", 0.1667, 0.6667, 0.127], ["N", 0.3333, 1.0, 0.127], ["N", 0.1667, 0.1667, 0.127], ["N", 0.3333, 0.5, 0.127], ["N", 0.5, 0.8333, 0.127], ["N", 0.5, 0.3333, 0.127], ["N", 0.6667, 0.6667, 0.127], ["N", 0.8333, 1.0, 0.127], ["N", 0.6667, 0.1667, 0.127], ["N", 0.8333, 0.5, 0.127], ["N", 0.0, 0.8333, 0.127], ["N", 1.0, 0.3333, 0.127], ["Ga", 0.1667, 0.6667, 0.1697], ["Ga", 0.3333, 1.0, 0.1697], ["Ga", 0.1667, 0.1667, 0.1697], ["Ga", 0.3333, 0.5, 0.1697], ["Ga", 0.5, 0.8333, 0.1697], ["Ga", 0.5, 0.3333, 0.1697], ["Ga", 0.6667, 0.6667, 0.1697], ["Ga", 0.8333, 1.0, 0.1697], ["Ga", 0.6667, 0.1667, 0.1697], ["Ga", 0.8333, 0.5, 0.1697], ["Ga", 0.0, 0.8333, 0.1697], ["Ga", 1.0, 0.3333, 0.1697], ["N", 0.0, 0.5, 0.1836], ["N", 0.1667, 0.8333, 0.1836], ["N", 0.0, 0.0, 0.1836], ["N", 0.1667, 0.3333, 0.1836], ["N", 0.3333, 0.6667, 0.1836], ["N", 0.3333, 0.1667, 0.1836], ["N", 0.5, 0.5, 0.1836], ["N", 0.6667, 0.8333, 0.1836], ["N", 0.5, 0.0, 0.1836], ["N", 0.6667, 0.3333, 0.1836], ["N", 0.8333, 0.6667, 0.1836], ["N", 0.8333, 0.1667, 0.1836], ["Ga", 0.0, 0.5, 0.2262], ["Ga", 0.1667, 0.8333, 0.2262], ["Ga", 0.0, 0.0, 0.2262], ["Ga", 0.1667, 0.3333, 0.2262], ["Ga", 0.3333, 0.6667, 0.2262], ["Ga", 0.3333, 0.1667, 0.2262], ["Ga", 0.5, 0.5, 0.2262], ["Ga", 0.6667, 0.8333, 0.2262], ["Ga", 0.5, 0.0, 0.2262], ["Ga", 0.6667, 0.3333, 0.2262], ["Ga", 0.8333, 0.6667, 0.2262], ["Ga", 0.8333, 0.1667, 0.2262], ["N", 0.1667, 0.6667, 0.2401], ["N", 0.3333, 1.0, 0.2401], ["N", 0.1667, 0.1667, 0.2401], ["N", 0.3333, 0.5, 0.2401], ["N", 0.5, 0.8333, 0.2401], ["N", 0.5, 0.3333, 0.2401], ["N", 0.6667, 0.6667, 0.2401], ["N", 0.8333, 1.0, 0.2401], ["N", 0.6667, 0.1667, 0.2401], ["N", 0.8333, 0.5, 0.2401], ["N", 0.0, 0.8333, 0.2401], ["N", 1.0, 0.3333, 0.2401], ["H", 0.3333, 1.0, 0.2624], ["H", 0.1667, 0.1667, 0.2624], ["H", 0.3333, 0.5, 0.2624], ["H", 0.5, 0.8333, 0.2624], ["H", 0.6667, 0.6667, 0.2624], ["H", 0.6667, 0.1667, 0.2624], ["H", 0.8333, 0.5, 0.2624], ["H", 0.0, 0.8333, 0.2624], ["H", 1.0, 0.3333, 0.2624], ["O", 0.7251, 0.4358, 0.8515], ["Ta", 0.6987, 0.9421, 0.8841], ["O", 0.3207, 0.178, 0.6511], ["O", 0.4336, 0.683, 0.745], ["O", 0.3088, 0.1527, 0.9603], ["O", 0.5308, 0.126, 0.8655], ["O", 0.9902, 0.7137, 0.755], ["O", 0.5081, 0.9946, 0.6537], ["O", 0.9957, 0.5167, 0.9601], ["O", 0.7792, 0.5016, 0.6986], ["O", 0.9681, 0.7586, 0.8533], ["Ta", 0.3723, 0.1141, 0.8834], ["O", 0.2057, 0.9952, 0.7477], ["Ta", 0.8644, 0.1274, 0.7461], ["O", 0.5931, 0.9851, 0.9121], ["O", 0.011, 0.0267, 0.9593], ["Ta", 0.4773, 0.8216, 0.9346], ["O", 0.3773, 0.9897, 0.8193], ["O", 0.0476, 0.2862, 0.7352], ["O", 0.8131, 0.6897, 0.6481], ["O", 0.2924, 0.645, 0.9608], ["O", 0.7811, 0.2303, 0.7596], ["Ta", 0.8056, 0.6368, 0.771], ["O", 0.054, 0.3154, 0.801], ["O", 0.742, 0.0921, 0.8551], ["O", 0.6767, 0.3809, 0.6508], ["O", 0.4716, 0.467, 0.6536], ["Ta", 0.6756, 0.2993, 0.7819], ["O", 0.872, 0.4614, 0.7943], ["O", 0.2059, 0.0452, 0.862], ["Hf", 0.6752, 0.5615, 0.6735], ["O", 0.7883, 0.3516, 0.9054], ["O", 0.2067, 0.1691, 0.6972], ["O", 0.7096, 0.3668, 0.9593], ["O", 0.0818, 0.387, 0.9167], ["O", 0.8186, 0.1955, 0.6499], ["O", 0.2804, 0.4544, 0.701], ["O", 0.2098, 0.0914, 0.7969], ["O", 0.4275, 0.5186, 0.9165], ["O", 0.6698, 0.1965, 0.8159], ["Hf", 0.347, 0.695, 0.7843], ["O", 0.2156, 0.8712, 0.6513], ["O", 0.5353, 0.3523, 0.8026], ["O", 0.3309, 0.6982, 0.6516], ["O", 0.2225, 0.7057, 0.7093], ["Hf", 0.7586, 0.2894, 0.8646], ["O", 0.2857, 0.8385, 0.7668], ["O", 0.0439, 0.851, 0.7016], ["O", 0.0185, 0.8953, 0.9077], ["O", 0.9568, 0.3991, 0.8487], ["Ta", 0.3247, 0.0215, 0.7812], ["Ta", 0.3582, 0.8387, 0.6778], ["O", 0.877, 0.1809, 0.9602], ["Ta", 0.8227, 0.3809, 0.6776], ["Ta", 0.6053, 0.781, 0.729], ["O", 0.5433, 0.548, 0.8503], ["Ta", 0.1422, 0.4745, 0.7235], ["O", 0.5897, 0.7662, 0.9619], ["O", 0.163, 0.5461, 0.7613], ["O", 0.6965, 0.9501, 0.751], ["O", 0.1608, 0.1695, 0.9163], ["Ta", 0.4451, 0.4417, 0.8186], ["O", 0.5185, 0.8726, 0.8007], ["O", 0.5332, 0.8773, 0.6997], ["Hf", 0.6188, 0.6251, 0.9335], ["O", 0.9622, 0.4834, 0.6493], ["O", 0.959, 0.0796, 0.7749], ["O", 0.8323, 0.0574, 0.7055], ["O", 0.627, 0.6792, 0.6986], ["O", 0.6995, 0.2018, 0.6948], ["O", 0.4996, 0.1483, 0.7665], ["O", 0.8799, 0.0772, 0.9035], ["O", 0.3122, 0.7217, 0.9106], ["O", 0.6126, 0.7764, 0.9094], ["Ta", 0.0272, 0.4616, 0.8121], ["O", 0.9818, 0.4434, 0.7052], ["O", 0.6993, 0.9076, 0.6501], ["O", 0.4323, 0.2815, 0.901], ["O", 0.0185, 0.6128, 0.9123], ["O", 0.4637, 0.9358, 0.9622], ["Ta", 0.8294, 0.4993, 0.932], ["O", 0.2607, 0.3085, 0.8274], ["Ta", 0.7016, 0.0413, 0.6759], ["Ta", 0.0065, 0.195, 0.9328], ["O", 0.309, 0.9626, 0.6999], ["O", 0.7945, 0.8404, 0.8684], ["O", 0.3011, 0.9926, 0.9141], ["O", 0.9924, 0.0539, 0.8383], ["O", 0.0384, 0.9901, 0.6494], ["Ta", 0.0025, 0.9237, 0.868], ["O", 0.5303, 0.8618, 0.8591], ["O", 0.8008, 0.6435, 0.9577], ["O", 0.7346, 0.5747, 0.9049], ["O", 0.7229, 0.7252, 0.7528], ["O", 0.7734, 0.6524, 0.81], ["Ta", 0.1507, 0.99, 0.939], ["O", 0.6958, 0.4545, 0.7576], ["O", 0.1784, 0.3227, 0.9608], ["O", 0.4196, 0.5618, 0.7951], ["O", 0.1975, 0.626, 0.8162], ["Hf", 0.7485, 0.6185, 0.8562], ["Ta", 0.1516, 0.8227, 0.7302], ["Ta", 0.5496, 0.9952, 0.8311], ["O", 0.5036, 0.4629, 0.963], ["Ta", 0.0903, 0.1607, 0.8074], ["O", 0.1373, 0.849, 0.9623], ["Ta", 0.2903, 0.3303, 0.6728], ["Ta", 0.1691, 0.0011, 0.6756], ["O", 0.1581, 0.3196, 0.6483], ["Ta", 0.1475, 0.5727, 0.9294], ["Hf", 0.3412, 0.3363, 0.9348]]}, "structure_after_r2scan": {"lattice_angstrom": [[9.567, 5.524, 0.0], [-9.567, 5.524, 0.0], [0.0, 0.0, 45.925]], "sites_fractional": [["Ga", 0.9982, 0.5015, 0.6106], ["Ga", 0.172, 0.8362, 0.6115], ["Ga", 0.0045, 0.0003, 0.6106], ["Ga", 0.1642, 0.3325, 0.6081], ["Ga", 0.3343, 0.671, 0.6116], ["Ga", 0.3357, 0.1689, 0.6106], ["Ga", 0.4977, 0.4991, 0.611], ["Ga", 0.6728, 0.842, 0.612], ["Ga", 0.5039, 0.0031, 0.6124], ["Ga", 0.6696, 0.3396, 0.6113], ["Ga", 0.8356, 0.6705, 0.6094], ["Ga", 0.8368, 0.172, 0.6104], ["N", 0.1673, 0.6681, 0.5974], ["N", 0.3387, 0.0038, 0.5974], ["N", 0.1692, 0.1678, 0.596], ["N", 0.3338, 0.5033, 0.5978], ["N", 0.5028, 0.8367, 0.5976], ["N", 0.5013, 0.3361, 0.597], ["N", 0.6631, 0.6695, 0.5977], ["N", 0.8407, 0.0059, 0.5969], ["N", 0.6671, 0.1703, 0.5976], ["N", 0.8335, 0.5035, 0.5958], ["N", 0.0053, 0.8346, 0.5966], ["N", 0.0011, 0.3367, 0.5961], ["Ga", 0.1665, 0.6669, 0.5548], ["Ga", 0.3345, 0.0006, 0.5548], ["Ga", 0.1669, 0.1661, 0.554], ["Ga", 0.334, 0.5013, 0.5546], ["Ga", 0.5006, 0.8342, 0.555], ["Ga", 0.5004, 0.3336, 0.5545], ["Ga", 0.6658, 0.6673, 0.5548], ["Ga", 0.8346, 0.0009, 0.5546], ["Ga", 0.666, 0.1669, 0.5549], ["Ga", 0.8332, 0.5002, 0.5541], ["Ga", 0.0012, 0.8335, 0.5544], ["Ga", 0.9996, 0.3337, 0.554], ["N", 0.0, 0.5, 0.5405], ["N", 0.1667, 0.8333, 0.5405], ["N", 0.0, 0.0, 0.5405], ["N", 0.1667, 0.3333, 0.5405], ["N", 0.3333, 0.6667, 0.5405], ["N", 0.3333, 0.1667, 0.5405], ["N", 0.5, 0.5, 0.5405], ["N", 0.6667, 0.8333, 0.5405], ["N", 0.5, 0.0, 0.5405], ["N", 0.6667, 0.3333, 0.5405], ["N", 0.8333, 0.6667, 0.5405], ["N", 0.8333, 0.1667, 0.5405], ["Ga", 0.0, 0.5, 0.4978], ["Ga", 0.1667, 0.8333, 0.4978], ["Ga", 0.0, 0.0, 0.4978], ["Ga", 0.1667, 0.3333, 0.4978], ["Ga", 0.3333, 0.6667, 0.4978], ["Ga", 0.3333, 0.1667, 0.4978], ["Ga", 0.5, 0.5, 0.4978], ["Ga", 0.6667, 0.8333, 0.4978], ["Ga", 0.5, 0.0, 0.4978], ["Ga", 0.6667, 0.3333, 0.4978], ["Ga", 0.8333, 0.6667, 0.4978], ["Ga", 0.8333, 0.1667, 0.4978], ["N", 0.1667, 0.6667, 0.4839], ["N", 0.3333, 1.0, 0.4839], ["N", 0.1667, 0.1667, 0.4839], ["N", 0.3333, 0.5, 0.4839], ["N", 0.5, 0.8333, 0.4839], ["N", 0.5, 0.3333, 0.4839], ["N", 0.6667, 0.6667, 0.4839], ["N", 0.8333, 1.0, 0.4839], ["N", 0.6667, 0.1667, 0.4839], ["N", 0.8333, 0.5, 0.4839], ["N", 0.0, 0.8333, 0.4839], ["N", 1.0, 0.3333, 0.4839], ["Ga", 0.1667, 0.6667, 0.4413], ["Ga", 0.3333, 1.0, 0.4413], ["Ga", 0.1667, 0.1667, 0.4413], ["Ga", 0.3333, 0.5, 0.4413], ["Ga", 0.5, 0.8333, 0.4413], ["Ga", 0.5, 0.3333, 0.4413], ["Ga", 0.6667, 0.6667, 0.4413], ["Ga", 0.8333, 1.0, 0.4413], ["Ga", 0.6667, 0.1667, 0.4413], ["Ga", 0.8333, 0.5, 0.4413], ["Ga", 0.0, 0.8333, 0.4413], ["Ga", 1.0, 0.3333, 0.4413], ["N", 0.0, 0.5, 0.4273], ["N", 0.1667, 0.8333, 0.4273], ["N", 0.0, 0.0, 0.4273], ["N", 0.1667, 0.3333, 0.4273], ["N", 0.3333, 0.6667, 0.4273], ["N", 0.3333, 0.1667, 0.4273], ["N", 0.5, 0.5, 0.4273], ["N", 0.6667, 0.8333, 0.4273], ["N", 0.5, 0.0, 0.4273], ["N", 0.6667, 0.3333, 0.4273], ["N", 0.8333, 0.6667, 0.4273], ["N", 0.8333, 0.1667, 0.4273], ["Ga", 0.0, 0.5, 0.3847], ["Ga", 0.1667, 0.8333, 0.3847], ["Ga", 0.0, 0.0, 0.3847], ["Ga", 0.1667, 0.3333, 0.3847], ["Ga", 0.3333, 0.6667, 0.3847], ["Ga", 0.3333, 0.1667, 0.3847], ["Ga", 0.5, 0.5, 0.3847], ["Ga", 0.6667, 0.8333, 0.3847], ["Ga", 0.5, 0.0, 0.3847], ["Ga", 0.6667, 0.3333, 0.3847], ["Ga", 0.8333, 0.6667, 0.3847], ["Ga", 0.8333, 0.1667, 0.3847], ["N", 0.1667, 0.6667, 0.3708], ["N", 0.3333, 1.0, 0.3708], ["N", 0.1667, 0.1667, 0.3708], ["N", 0.3333, 0.5, 0.3708], ["N", 0.5, 0.8333, 0.3708], ["N", 0.5, 0.3333, 0.3708], ["N", 0.6667, 0.6667, 0.3708], ["N", 0.8333, 1.0, 0.3708], ["N", 0.6667, 0.1667, 0.3708], ["N", 0.8333, 0.5, 0.3708], ["N", 0.0, 0.8333, 0.3708], ["N", 1.0, 0.3333, 0.3708], ["H", 0.3333, 1.0, 0.3486], ["H", 0.1667, 0.1667, 0.3486], ["H", 0.3333, 0.5, 0.3486], ["H", 0.5, 0.8333, 0.3486], ["H", 0.6667, 0.6667, 0.3486], ["H", 0.6667, 0.1667, 0.3486], ["H", 0.8333, 0.5, 0.3486], ["H", 0.0, 0.8333, 0.3486], ["H", 1.0, 0.3333, 0.3486], ["Ga", 0.9989, 0.4991, 0.0004], ["Ga", 0.1634, 0.8316, 0.0016], ["Ga", 0.9975, 0.0001, 0.9996], ["Ga", 0.1689, 0.3317, 0.0007], ["Ga", 0.329, 0.6628, 0.0008], ["Ga", 0.3323, 0.1634, 0.0008], ["Ga", 0.5011, 0.4942, 0.0019], ["Ga", 0.6561, 0.8232, 0.0007], ["Ga", 0.4967, 0.9933, 0.0003], ["Ga", 0.6706, 0.335, 0.9977], ["Ga", 0.8307, 0.6627, 0.9982], ["Ga", 0.8358, 0.1664, 0.9991], ["N", 0.164, 0.6658, 0.0145], ["N", 0.3328, 0.9975, 0.0142], ["N", 0.1652, 0.1637, 0.0147], ["N", 0.3349, 0.4985, 0.0142], ["N", 0.495, 0.8278, 0.0153], ["N", 0.5018, 0.3265, 0.0142], ["N", 0.6669, 0.6631, 0.0143], ["N", 0.8271, 0.9943, 0.0126], ["N", 0.6667, 0.1645, 0.0118], ["N", 0.8336, 0.4998, 0.014], ["N", 0.9943, 0.8315, 0.0135], ["N", 0.0018, 0.3335, 0.0138], ["Ga", 0.1662, 0.6665, 0.0567], ["Ga", 0.3336, 1.0, 0.0566], ["Ga", 0.1665, 0.1663, 0.0567], ["Ga", 0.3336, 0.5, 0.0566], ["Ga", 0.4994, 0.8326, 0.057], ["Ga", 0.5007, 0.3319, 0.0565], ["Ga", 0.6675, 0.6665, 0.0565], ["Ga", 0.8325, 0.9992, 0.0559], ["Ga", 0.6668, 0.167, 0.0555], ["Ga", 0.8332, 0.5003, 0.0562], ["Ga", 0.9982, 0.8328, 0.0561], ["Ga", 0.0004, 0.3337, 0.0564], ["N", 0.0, 0.5, 0.0705], ["N", 0.1667, 0.8333, 0.0705], ["N", 0.0, 0.0, 0.0705], ["N", 0.1667, 0.3333, 0.0705], ["N", 0.3333, 0.6667, 0.0705], ["N", 0.3333, 0.1667, 0.0705], ["N", 0.5, 0.5, 0.0705], ["N", 0.6667, 0.8333, 0.0705], ["N", 0.5, 0.0, 0.0705], ["N", 0.6667, 0.3333, 0.0705], ["N", 0.8333, 0.6667, 0.0705], ["N", 0.8333, 0.1667, 0.0705], ["Ga", 0.0, 0.5, 0.1131], ["Ga", 0.1667, 0.8333, 0.1131], ["Ga", 0.0, 0.0, 0.1131], ["Ga", 0.1667, 0.3333, 0.1131], ["Ga", 0.3333, 0.6667, 0.1131], ["Ga", 0.3333, 0.1667, 0.1131], ["Ga", 0.5, 0.5, 0.1131], ["Ga", 0.6667, 0.8333, 0.1131], ["Ga", 0.5, 0.0, 0.1131], ["Ga", 0.6667, 0.3333, 0.1131], ["Ga", 0.8333, 0.6667, 0.1131], ["Ga", 0.8333, 0.1667, 0.1131], ["N", 0.1667, 0.6667, 0.127], ["N", 0.3333, 1.0, 0.127], ["N", 0.1667, 0.1667, 0.127], ["N", 0.3333, 0.5, 0.127], ["N", 0.5, 0.8333, 0.127], ["N", 0.5, 0.3333, 0.127], ["N", 0.6667, 0.6667, 0.127], ["N", 0.8333, 1.0, 0.127], ["N", 0.6667, 0.1667, 0.127], ["N", 0.8333, 0.5, 0.127], ["N", 0.0, 0.8333, 0.127], ["N", 1.0, 0.3333, 0.127], ["Ga", 0.1667, 0.6667, 0.1697], ["Ga", 0.3333, 1.0, 0.1697], ["Ga", 0.1667, 0.1667, 0.1697], ["Ga", 0.3333, 0.5, 0.1697], ["Ga", 0.5, 0.8333, 0.1697], ["Ga", 0.5, 0.3333, 0.1697], ["Ga", 0.6667, 0.6667, 0.1697], ["Ga", 0.8333, 1.0, 0.1697], ["Ga", 0.6667, 0.1667, 0.1697], ["Ga", 0.8333, 0.5, 0.1697], ["Ga", 0.0, 0.8333, 0.1697], ["Ga", 1.0, 0.3333, 0.1697], ["N", 0.0, 0.5, 0.1836], ["N", 0.1667, 0.8333, 0.1836], ["N", 0.0, 0.0, 0.1836], ["N", 0.1667, 0.3333, 0.1836], ["N", 0.3333, 0.6667, 0.1836], ["N", 0.3333, 0.1667, 0.1836], ["N", 0.5, 0.5, 0.1836], ["N", 0.6667, 0.8333, 0.1836], ["N", 0.5, 0.0, 0.1836], ["N", 0.6667, 0.3333, 0.1836], ["N", 0.8333, 0.6667, 0.1836], ["N", 0.8333, 0.1667, 0.1836], ["Ga", 0.0, 0.5, 0.2262], ["Ga", 0.1667, 0.8333, 0.2262], ["Ga", 0.0, 0.0, 0.2262], ["Ga", 0.1667, 0.3333, 0.2262], ["Ga", 0.3333, 0.6667, 0.2262], ["Ga", 0.3333, 0.1667, 0.2262], ["Ga", 0.5, 0.5, 0.2262], ["Ga", 0.6667, 0.8333, 0.2262], ["Ga", 0.5, 0.0, 0.2262], ["Ga", 0.6667, 0.3333, 0.2262], ["Ga", 0.8333, 0.6667, 0.2262], ["Ga", 0.8333, 0.1667, 0.2262], ["N", 0.1667, 0.6667, 0.2401], ["N", 0.3333, 1.0, 0.2401], ["N", 0.1667, 0.1667, 0.2401], ["N", 0.3333, 0.5, 0.2401], ["N", 0.5, 0.8333, 0.2401], ["N", 0.5, 0.3333, 0.2401], ["N", 0.6667, 0.6667, 0.2401], ["N", 0.8333, 1.0, 0.2401], ["N", 0.6667, 0.1667, 0.2401], ["N", 0.8333, 0.5, 0.2401], ["N", 0.0, 0.8333, 0.2401], ["N", 1.0, 0.3333, 0.2401], ["H", 0.3333, 1.0, 0.2624], ["H", 0.1667, 0.1667, 0.2624], ["H", 0.3333, 0.5, 0.2624], ["H", 0.5, 0.8333, 0.2624], ["H", 0.6667, 0.6667, 0.2624], ["H", 0.6667, 0.1667, 0.2624], ["H", 0.8333, 0.5, 0.2624], ["H", 0.0, 0.8333, 0.2624], ["H", 1.0, 0.3333, 0.2624], ["O", 0.7366, 0.4389, 0.8513], ["Ta", 0.7112, 0.9469, 0.8841], ["O", 0.3242, 0.1743, 0.651], ["O", 0.4377, 0.6771, 0.7442], ["O", 0.3171, 0.1562, 0.9602], ["O", 0.5458, 0.131, 0.8652], ["O", 0.9986, 0.7141, 0.755], ["O", 0.5139, 0.9936, 0.6539], ["O", 0.0023, 0.5162, 0.9599], ["O", 0.7876, 0.4983, 0.6985], ["O", 0.9788, 0.7608, 0.8525], ["Ta", 0.3858, 0.1181, 0.8829], ["O", 0.2185, 0.9957, 0.7475], ["Ta", 0.8749, 0.1213, 0.7457], ["O", 0.6034, 0.988, 0.9118], ["O", 0.0189, 0.0291, 0.9589], ["Ta", 0.4871, 0.8246, 0.9343], ["O", 0.3886, 0.9912, 0.8195], ["O", 0.0573, 0.2841, 0.7354], ["O", 0.8165, 0.6834, 0.6482], ["O", 0.2989, 0.6471, 0.9609], ["O", 0.7915, 0.2229, 0.7599], ["Ta", 0.8132, 0.6281, 0.7707], ["O", 0.0654, 0.3138, 0.7998], ["O", 0.7554, 0.0942, 0.8545], ["O", 0.6801, 0.374, 0.6511], ["O", 0.4759, 0.4628, 0.6535], ["Ta", 0.6852, 0.2963, 0.7807], ["O", 0.8821, 0.4656, 0.7917], ["O", 0.218, 0.0481, 0.8621], ["Hf", 0.6802, 0.5541, 0.6733], ["O", 0.8031, 0.3581, 0.9041], ["O", 0.21, 0.1646, 0.6971], ["O", 0.7156, 0.3682, 0.9586], ["O", 0.09, 0.389, 0.9163], ["O", 0.824, 0.1934, 0.65], ["O", 0.2864, 0.4503, 0.7012], ["O", 0.2187, 0.0865, 0.7967], ["O", 0.4373, 0.523, 0.9163], ["O", 0.6835, 0.201, 0.8157], ["Hf", 0.36, 0.6954, 0.7843], ["O", 0.2189, 0.8686, 0.6512], ["O", 0.5455, 0.3477, 0.802], ["O", 0.3355, 0.6969, 0.6516], ["O", 0.2306, 0.7049, 0.7096], ["Hf", 0.7751, 0.2945, 0.863], ["O", 0.2952, 0.8364, 0.7669], ["O", 0.0502, 0.8499, 0.7019], ["O", 0.0296, 0.8986, 0.9072], ["O", 0.9676, 0.4032, 0.8449], ["Ta", 0.337, 0.02, 0.781], ["Ta", 0.3662, 0.8378, 0.6779], ["O", 0.8852, 0.1832, 0.9603], ["Ta", 0.8301, 0.3771, 0.6775], ["Ta", 0.6121, 0.7728, 0.7289], ["O", 0.5537, 0.5463, 0.8501], ["Ta", 0.1506, 0.4722, 0.7239], ["O", 0.5972, 0.7681, 0.962], ["O", 0.1662, 0.5413, 0.7624], ["O", 0.7068, 0.9426, 0.7503], ["O", 0.1695, 0.1729, 0.9164], ["Ta", 0.4598, 0.4425, 0.8178], ["O", 0.5288, 0.8743, 0.8005], ["O", 0.5404, 0.8745, 0.6995], ["Hf", 0.6292, 0.6288, 0.9333], ["O", 0.9675, 0.4825, 0.6492], ["O", 0.9698, 0.074, 0.7743], ["O", 0.8426, 0.0534, 0.7049], ["O", 0.632, 0.6733, 0.698], ["O", 0.7085, 0.1981, 0.6955], ["O", 0.5112, 0.1438, 0.7653], ["O", 0.8898, 0.0823, 0.9034], ["O", 0.3221, 0.7245, 0.9104], ["O", 0.6244, 0.7812, 0.9096], ["Ta", 0.042, 0.4651, 0.8084], ["O", 0.9919, 0.4392, 0.7047], ["O", 0.7043, 0.9048, 0.6499], ["O", 0.4422, 0.2841, 0.9008], ["O", 0.029, 0.6184, 0.9126], ["O", 0.4729, 0.9383, 0.962], ["Ta", 0.8387, 0.5009, 0.9315], ["O", 0.2753, 0.3095, 0.826], ["Ta", 0.7091, 0.038, 0.6762], ["Ta", 0.016, 0.199, 0.9331], ["O", 0.3145, 0.9601, 0.6996], ["O", 0.8058, 0.8435, 0.8685], ["O", 0.3133, 0.9984, 0.914], ["O", 0.0038, 0.0566, 0.8378], ["O", 0.0404, 0.9872, 0.6494], ["Ta", 0.0143, 0.9262, 0.8673], ["O", 0.5422, 0.8667, 0.859], ["O", 0.8083, 0.6459, 0.9576], ["O", 0.7439, 0.5771, 0.9045], ["O", 0.7248, 0.7125, 0.7525], ["O", 0.7786, 0.6464, 0.8094], ["Ta", 0.1607, 0.9937, 0.9386], ["O", 0.6989, 0.4471, 0.7564], ["O", 0.1876, 0.3267, 0.9607], ["O", 0.4346, 0.5642, 0.7945], ["O", 0.2113, 0.6268, 0.8158], ["Hf", 0.7594, 0.6206, 0.856], ["Ta", 0.1602, 0.8222, 0.7303], ["Ta", 0.5625, 0.9991, 0.8309], ["O", 0.512, 0.466, 0.9628], ["Ta", 0.1024, 0.16, 0.8066], ["O", 0.1454, 0.8532, 0.9622], ["Ta", 0.2949, 0.3261, 0.6728], ["Ta", 0.1717, 0.9971, 0.6753], ["O", 0.1629, 0.3169, 0.6485], ["Ta", 0.1572, 0.5758, 0.9292], ["Hf", 0.3511, 0.3401, 0.9345]]}, "definitions": "The barrier for holes is the channel's valence edge less the insulator's, and that for electrons is the insulator's conduction edge less the channel's. By our own rule, the glass's valence edge passes over one filled level for every 20 anions, which in oxides usually puts it 0.2 to 0.7 eV under the highest, and with nitrogen can put it further. Its conduction edge passes over up to as many empty levels that are spread over fewer than ten atoms.", "run_times": ["r²SCAN and HSE06 on the channel's crystal (4 atoms): 11 s on 16 vCPUs (Intel Xeon).", "melt, quench and vibrations of the glass with PET-MAD, 6 runs (102 atoms): 1,448 to 2,273 s each on 4 vCPUs (AMD EPYC).", "r²SCAN relaxation of the glass in the DFT code, 6 runs (102 atoms): 154 to 651 s each on 16 vCPUs (AMD EPYC, Intel Xeon).", "levels of the glass in the DFT code, once with HSE06 and twice with dielectric-dependent PBE0, 6 runs (102 atoms): 283 to 591 s each on 16 vCPUs (AMD EPYC, Intel Xeon).", "melt and quench of the insulator on the channel with PET-MAD, 10 runs (279 atoms): 979 to 2,187 s each on 16 vCPUs (AMD EPYC, Intel Xeon).", "r²SCAN relaxation of the stack in the DFT code, 10 runs (369 atoms): 374 to 699 s each on 16 vCPUs (AMD EPYC)."]}